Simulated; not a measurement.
{"formula": "Sr8Rh3RuO16", "space_group": "I-4", "property": "magnetic moments under pressure", "method": {"name": "r²SCAN, from cells of slightly less and more volume with the shape and atoms relaxed, at 0 K", "program": "dft", "known_error": "In our tests of r²SCAN on three strongly magnetic metals, the net moment's fall with pressure was within 12% of the measured one in two of them, but three times too small in YFe₂, and in 29 crystals whose d ln m/d ln V was 1 or more, another meta-GGA found no magnetic order in half, and typically differed by a factor of two in the rest."}, "notes": ["The remaining notes are on the crystal's structure and ground state.", "Without a U, r²SCAN can turn an insulating oxide or halide with moments into a metal.", "The ground state leaves out spin–orbit coupling, which is strong on Rh and Ru, and can change or remove the moments, and with them the order and any gap.", "r²SCAN can give a metal moments that are too large, or that the real one lacks, and can choose the wrong order."], "caution": "The crystal's structure or ground state is in some doubt; see the notes after the results.", "values": {"log_moment_slope_with_log_volume": 0.04, "hydrostatic_bulk_modulus_GPa": 137}, "structure": {"cell": {"a": 5.458, "c": 25.783}, "sites": [["Sr", "4e", 0, 0, 0.1755], ["Sr", "4e", 0, 0, 0.3245], ["Sr", "4f", 0, 0.5, 0.074], ["Sr", "4f", 0, 0.5, 0.5734], ["Rh", "2a", 0, 0, 0], ["Rh", "2b", 0, 0, 0.5], ["Rh", "2c", 0, 0.5, 0.25], ["Ru", "2d", 0, 0.5, 0.75], ["O", "4e", 0, 0, 0.08], ["O", "4e", 0, 0, 0.42], ["O", "4f", 0, 0.5, 0.1693], ["O", "4f", 0, 0.5, 0.6714], ["O", "8g", 0.2037, 0.2124, 0.75], ["O", "8g", 0.2019, 0.2981, 0]], "relaxed_in": "r²SCAN", "starting_structure": "a calculated one from the Materials Project"}, "ground_state": {"method": "r²SCAN", "program": "dft", "energy_above_hull_meV_per_atom": 0, "magnetic_order": "ferromagnetic", "kind_of_order_is_decided_in_this_method": false}, "notes_on_the_results": {"notes": ["With 2% less and more volume (steps of 0.02 in ln V), and the shape and atoms relaxed, in the same magnetic order, the pressure changes by +2.89 and −2.61 GPa, which is a bulk modulus of 137 GPa. Each 1% of volume changes a by 0.33% and c by 0.34%.", "The integral of the spin density's size, which is 0.18 μB per atom, changes by −0.13% when squeezed and by +0.01% when stretched, so d ln m/d ln V is 0.04. The net moment changes by +0.005 and −0.016 μB per formula unit.", "The remaining notes are on the crystal's structure and ground state.", "The magnetic order is undecided, since the lowest states are too close to rank with confidence."]}, "run_times": {"this_property": ["r²SCAN relaxation in a fixed cell, 5 runs (28 atoms, 243 k-points, spin-polarised): from 48 s (2 steps) to 5.7 min (5 steps) on 16 vCPUs, summing to 15 min."]}}